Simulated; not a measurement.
{"layers_of": "OH", "formula": "HO", "series": "Only the coverage changes.", "face": "CoSi₂(110)", "about": "Part of a network of reactions for the thermal atomic layer deposition of CoSi2 on itself. The slab was cut from the crystal at rev-vdW-DF2's lattice (a = 5.349 Å), and is 7.6 Å thick, with its lowest 60% of atoms held and Co and Si outermost. In rev-vdW-DF2 its surface energy is 16% above that of the lowest face that was tried, (111), at chemical potentials midway between those of the film's equilibria with its two neighbouring solids. In rev-vdW-DF2's tests of this slab with Cl, CO and an adatom, a finer k-mesh than the energies' moved an energy of adsorption by up to 0.03 eV (1.8%), a wider cell (where the site was the same) by 0.02 eV (1.3%), and more held layers by 0.03 eV (1.8%), where the percentages are of those energies' mean size.", "method": "Plane-wave PAW DFT in our DFT code. rev-vdW-DF2 made the structures and vibrations, from starts that learned potentials proposed, and r²SCAN+rVV10, optB88-vdW and RPBE are single points on those structures. optB88-vdW is close kin to rev-vdW-DF2, so their agreement shows little. RPBE has no dispersion, so it binds large fragments too weakly, to the slab and to each other. A star marks what is adsorbed. Energies are electronic, with no zero-point energy unless they say so. PET-MAD ran with D3 dispersion. The slab is Co30Si60, with its lowest 54 atoms held, in a cell of 1.21 nm² by 25 Å, with a dipole correction. Its k-mesh is 2×2 shifted for structures and 3×3 shifted for energies, which are extrapolated from a Gaussian smearing of 0.2 eV. Each energy had a search for lower electronic states. rev-vdW-DF2's also tested for a magnet, and the other methods have spin only where it found one. Each layer is the lowest that was found with every copy whole and touching the slab, and with no atom of the slab over about 1.8 Å from its site. It has to repeat with the cell, so an order that doesn't fit is missed. Copies may not come within bonding distance, of about 1.25 single bonds, except by metal, Si or B atoms, or as bare P. Nothing here tests a layer against breaking up, or against a compound of the film.", "known_errors": ["Against 9 binding energies of H, O and small molecules on Ru, Rh and Ir, derived from measurements, the mean absolute error was 0.33 eV (29% of the mean size) in rev-vdW-DF2, 0.49 (43%) in r²SCAN+rVV10, 0.33 (29%) in optB88-vdW and 0.29 (25%) in RPBE. In rev-vdW-DF2, all of them were too strong. RPBE's error is mostly that of NH₃ and two alkanes, which it binds too weakly or not at all. In rev-vdW-DF2, 7 differences between them of over 0.2 eV (0.61 on average) were 25% off, and 100% had the right sign. So rev-vdW-DF2 missed our pass mark (0.2 eV and 25%, with differences under 50% off and 85% right in sign). Trends between faces are barely tested. No measured case had a halogen, a precursor or a large ligand, or was on Mo or a compound.", "Against the 7 densest layers seen in vacuum on Ru and Rh, the mean absolute error was 0.10 of a layer (17% of the mean size) in rev-vdW-DF2, 0.14 (23%) in r²SCAN+rVV10, 0.10 (17%) in optB88-vdW and 0.08 (14%) in RPBE. Ours end where one more molecule binds by under 30 kT, partly at assumed temperatures, and Cl's and Br's were 56% and 31% too dense in rev-vdW-DF2, though slow sticking may limit the measured ones. Against 2 measured falls of binding with coverage on Ru, the mean absolute error was 0.18 eV (41% of the mean size) in rev-vdW-DF2, 0.15 (34%) in r²SCAN+rVV10, 0.18 (40%) in optB88-vdW and 0.07 (16%) in RPBE. So rev-vdW-DF2 met our pass mark (20% in the layers, and 0.2 eV and 50% in the falls). No measured case was of a large ligand, or on Mo or a compound.", "For 42 random fragments and faces, a search twice as long from another seed differed by 0.010 eV a copy on average over 216 counts (4% of their mean change with coverage), and 0.24 at worst, where no atom of the slab had moved by over 0.8 Å. Where one had, it was 0.037 eV a copy on average over 69 counts (11% of their mean change with coverage), and 0.23 at worst.", "In 54 random cases with no spin in the narrower cells, VASP's r²SCAN+rVV10 gave the changes in a copy's mean energy with coverage within 0.011 eV of this program's on average (2.4% of their mean size), and 0.05 eV at worst."], "search": "At each count the learned potential PET-MAD began 80 to 96 relaxations, of ordered and random arrangements and of changes to the lowest. Another learned potential also ranked the lowest, with short anneals. DFT relaxed up to 7 of each count, and a lower one may exist.", "reaction": "H2O(g) → OH* + 0.5 H2(g)", "how_to_read": "A further copy's energy is the mean for those added since the row before. Structures have z from the clean slab's highest atom. Distances between copies leave out H. Only the last listed copy vibrates, with everything else still, and it needn't be a typical one.", "clean_face_in_rev-vdW-DF2": {"sides_Å": [[11.35, 0.0], [-3.78, 10.7]], "repeats_of_its_smallest_cell": 6, "work_function_eV": 5.09, "highest_atoms_Å": "Co 0.63 6.24 -1.92; Co 5.67 8.02 -1.92; Co 1.89 2.67 -1.93; Co 6.94 4.46 -1.93; Co -0.63 9.81 -1.93; Co 8.20 0.89 -1.92; Si 1.27 8.47 -1.87; Si 6.31 10.26 -1.87; Si 2.53 4.91 -1.87; Si 7.57 6.69 -1.87; Si 3.79 1.34 -1.87; Si 8.84 3.12 -1.87; Si -1.27 7.58 -1.87; Si 3.77 9.36 -1.87; Si -0.01 4.01 -1.87; Si 5.03 5.79 -1.87; Si 1.25 0.44 -1.87; Si 6.29 2.23 -1.87; Co -2.52 7.13 0.00; Co 2.52 8.92 0.00; Co -1.26 3.57 0.00; Co 3.78 5.35 0.00; Co 0.00 0.00 0.00; Co 5.04 1.78 0.00; Si -0.63 5.80 -0.04; Si 4.41 7.58 -0.04; Si 0.64 2.23 -0.03; Si 5.68 4.01 -0.04; Si -1.88 9.37 -0.03; Si 6.94 0.45 -0.04; Si 1.89 6.68 -0.04; Si 6.93 8.47 -0.04; Si 3.15 3.12 -0.03; Si 8.19 4.90 -0.03; Si 0.62 10.25 -0.03; Si 9.45 1.33 -0.04"}, "layers": [{"copies": 1, "per_nm²": 0.8, "each_further_copy_eV": {"rev-vdW-DF2": -1.02, "r²SCAN+rVV10": -1.12, "optB88-vdW": -1.07, "RPBE": -0.6, "range": "0.52 eV, 55% of their mean size (0.10 eV without RPBE)", "signs": "agree"}, "in_rev-vdW-DF2": {"copies_by_their_bonds": {"O to 2 Si": 1}, "bonds_to_the_slab_Å": {"O–Si": "1.88"}, "mean_bader_charge_e": -0.86, "work_function_eV": 4.8, "largest_move_of_a_slab_atom_Å": 0.08, "the_last_copy's_wavenumbers_cm-1": "139 255 323 464 875 3559", "structure_Å": "O 6.93 4.48 1.17; H 6.70 5.13 1.87"}}, {"copies": 4, "per_nm²": 3.3, "each_further_copy_eV": {"rev-vdW-DF2": -0.94, "r²SCAN+rVV10": -1.14, "optB88-vdW": -0.96, "RPBE": -0.49, "range": "0.65 eV, 74% of their mean size (0.20 eV without RPBE)", "signs": "agree"}, "mean_of_all_copies_eV": {"rev-vdW-DF2": -0.96, "r²SCAN+rVV10": -1.14, "optB88-vdW": -0.99, "RPBE": -0.52}, "in_rev-vdW-DF2": {"copies_by_their_bonds": {"O to 2 Si": 2, "O to 1 Co and 1 Si": 2}, "bonds_to_the_slab_Å": {"O–Co": "2.18", "O–Si": "1.78 to 1.90"}, "to_the_nearest_other_copy_Å": "2.90", "mean_bader_charge_e": -0.81, "work_function_eV": 4.21, "largest_move_of_a_slab_atom_Å": 0.13, "the_last_copy_is_bonded": "O to 1 Co and 1 Si", "the_last_copy's_wavenumbers_cm-1": "185 212 480 562 843 3602", "structure_Å": "O 0.52 6.42 1.16; H 0.15 7.25 1.57; O -1.53 8.46 1.36; H -2.12 8.66 2.12; O 8.08 1.08 1.16; H 7.71 1.90 1.57; O 6.03 3.11 1.36; H 5.44 3.31 2.12"}}, {"copies": 6, "per_nm²": 4.9, "each_further_copy_eV": {"rev-vdW-DF2": -0.81, "r²SCAN+rVV10": -1.02, "optB88-vdW": -0.84, "RPBE": -0.38, "range": "0.64 eV, 84% of their mean size (0.21 eV without RPBE)", "signs": "agree"}, "mean_of_all_copies_eV": {"rev-vdW-DF2": -0.91, "r²SCAN+rVV10": -1.1, "optB88-vdW": -0.94, "RPBE": -0.47}, "in_rev-vdW-DF2": {"copies_by_their_bonds": {"O to 1 Co and 1 Si": 4, "O to 2 Si": 2}, "bonds_to_the_slab_Å": {"O–Co": "2.08 to 2.20", "O–Si": "1.75 to 1.92"}, "to_the_nearest_other_copy_Å": "2.87 to 3.38", "mean_bader_charge_e": -0.79, "work_function_eV": 4.26, "largest_move_of_a_slab_atom_Å": 0.13, "the_last_copy_is_bonded": "O to 1 Co and 1 Si", "the_last_copy's_wavenumbers_cm-1": "176 213 484 550 837 3601", "structure_Å": "O 7.26 7.57 1.35; H 6.59 6.86 1.50; O 0.60 6.22 1.17; H 0.37 6.91 1.82; O 6.94 4.21 1.18; H 7.16 3.33 1.59; O 3.42 2.26 1.39; H 2.83 1.48 1.48; O 0.30 3.14 1.34; H 0.89 3.91 1.49; O 6.68 1.36 1.38; H 6.39 0.81 2.14"}}, {"copies": 8, "per_nm²": 6.6, "each_further_copy_eV": {"rev-vdW-DF2": -0.8, "r²SCAN+rVV10": -1.0, "optB88-vdW": -0.86, "RPBE": -0.3, "range": "0.70 eV, 95% of their mean size (0.20 eV without RPBE)", "signs": "agree"}, "mean_of_all_copies_eV": {"rev-vdW-DF2": -0.88, "r²SCAN+rVV10": -1.07, "optB88-vdW": -0.92, "RPBE": -0.43}, "in_rev-vdW-DF2": {"copies_by_their_bonds": {"O to 1 Co and 1 Si": 6, "O to 2 Si": 2}, "bonds_to_the_slab_Å": {"O–Co": "2.06 to 2.17", "O–Si": "1.75 to 1.94"}, "to_the_nearest_other_copy_Å": "2.69 to 3.16", "mean_bader_charge_e": -0.78, "work_function_eV": 3.91, "largest_move_of_a_slab_atom_Å": 0.41, "the_last_copy_is_bonded": "O to 1 Co and 1 Si", "the_last_copy's_wavenumbers_cm-1": "238 293 442 656 894 3565", "structure_Å": "O 7.24 7.50 1.33; H 6.57 6.80 1.47; O 0.52 6.31 1.15; H 0.18 7.10 1.63; O 7.02 4.28 1.16; H 7.31 3.43 1.58; O 3.40 2.29 1.38; H 2.85 1.48 1.43; O 0.36 3.15 1.32; H 0.99 3.88 1.48; O 6.56 1.33 1.37; H 6.19 0.76 2.08; O 9.15 2.25 1.35; H 9.81 2.15 2.07; O -1.54 8.32 1.34; H -2.16 8.43 2.08"}}, {"copies": 10, "per_nm²": 8.2, "each_further_copy_eV": {"rev-vdW-DF2": -1.03, "r²SCAN+rVV10": -1.15, "optB88-vdW": -1.11, "RPBE": -0.57, "range": "0.58 eV, 60% of their mean size (0.12 eV without RPBE)", "signs": "agree"}, "mean_of_all_copies_eV": {"rev-vdW-DF2": -0.91, "r²SCAN+rVV10": -1.09, "optB88-vdW": -0.96, "RPBE": -0.46}, "in_rev-vdW-DF2": {"copies_by_their_bonds": {"O to 1 Co and 1 Si": 5, "O to 1 Si": 4, "O to 2 Si": 1}, "bonds_to_the_slab_Å": {"O–Co": "2.05 to 2.19", "O–Si": "1.72 to 1.88"}, "to_the_nearest_other_copy_Å": "2.75 to 2.94", "mean_bader_charge_e": -0.78, "work_function_eV": 3.8, "largest_move_of_a_slab_atom_Å": 0.36, "the_last_copy_is_bonded": "O to 1 Co and 1 Si", "the_last_copy's_wavenumbers_cm-1": "233 293 555 840 1017 3251", "structure_Å": "O 5.91 4.89 1.48; H 5.18 4.80 2.13; O 9.76 0.33 1.31; H 9.19 -0.47 1.41; O 4.63 8.42 1.42; H 3.97 8.20 2.11; O -1.29 8.74 1.51; H -2.01 8.60 2.15; O 7.29 7.37 1.25; H 6.67 6.61 1.42; O 0.31 6.53 1.18; H -0.18 7.35 1.49; O 6.76 1.52 1.30; H 6.38 1.07 2.08; O 1.24 1.16 1.31; H 0.69 1.25 2.11; O 8.56 3.79 1.36; H 7.94 3.04 1.49; O 0.20 11.32 1.33; H -0.77 11.50 1.45"}}, {"copies": 12, "per_nm²": 9.9, "mean_of_all_copies_eV": {"rev-vdW-DF2": -0.92, "r²SCAN+rVV10": -1.1, "optB88-vdW": -0.98, "RPBE": -0.48}, "in_rev-vdW-DF2": {"copies_by_their_bonds": {"O to 1 Si": 7, "O to 1 Co and 1 Si": 5}, "bonds_to_the_slab_Å": {"O–Co": "2.11 to 2.19", "O–Si": "1.68 to 1.76"}, "to_the_nearest_other_copy_Å": "2.70 to 2.91", "mean_bader_charge_e": -0.77, "work_function_eV": 3.99, "largest_move_of_a_slab_atom_Å": 0.87, "the_last_copy_is_bonded": "O to 1 Co and 1 Si", "the_last_copy's_wavenumbers_cm-1": "211 263 601 846 1025 3181", "structure_Å": "O 5.84 5.08 1.41; H 5.14 4.96 2.08; O 2.48 3.92 1.74; H 1.64 4.44 1.80; O 9.84 0.30 1.33; H 9.22 -0.46 1.51; O 1.24 7.31 1.52; H 0.43 7.86 1.60; O 4.55 8.75 1.62; H 3.76 8.94 2.16; O -1.22 8.86 1.50; H -1.89 8.59 2.16; O 7.32 7.38 1.35; H 6.70 6.61 1.48; O -0.16 4.78 1.27; H -0.79 4.86 2.02; O 7.10 1.43 1.68; H 6.32 1.60 2.25; O 1.16 1.19 1.32; H 0.55 1.26 2.09; O 8.56 3.78 1.33; H 7.97 3.00 1.52; O 0.05 11.53 1.35; H -0.93 11.65 1.49"}}, {"copies": 14, "per_nm²": 11.5, "mean_of_all_copies_eV": {"rev-vdW-DF2": -0.91, "r²SCAN+rVV10": -1.05, "optB88-vdW": -0.97, "RPBE": -0.46}, "in_rev-vdW-DF2": {"copies_by_their_bonds": {"O to 1 Si": 8, "O to 1 Co and 1 Si": 5, "O to 2 Si": 1}, "bonds_to_the_slab_Å": {"O–Co": "2.05 to 2.17", "O–Si": "1.68 to 1.83"}, "to_the_nearest_other_copy_Å": "2.54 to 2.70", "mean_bader_charge_e": -0.78, "work_function_eV": 4.22, "largest_move_of_a_slab_atom_Å": 0.98, "the_last_copy_is_bonded": "O to 1 Si", "the_last_copy's_wavenumbers_cm-1": "205 289 533 571 983 3431", "structure_Å": "O 7.00 8.07 1.76; H 6.06 8.25 2.06; O 7.05 0.25 1.62; H 7.76 0.91 1.90; O -1.00 7.09 1.57; H -0.48 7.93 1.68; O 1.28 1.75 1.57; H 1.13 0.83 1.91; O 2.74 3.89 1.63; H 2.19 3.15 1.99; O 4.43 8.52 1.77; H 4.03 9.43 1.90; O 0.78 9.15 1.42; H 1.22 9.52 2.22; O 1.47 6.09 1.53; H 1.96 5.20 1.75; O -2.07 9.79 1.71; H -2.74 9.22 2.15; O 3.91 0.94 1.39; H 2.97 1.21 1.50; O 8.96 1.93 1.69; H 8.59 2.84 1.83; O -0.52 4.50 1.77; H -1.42 4.57 2.15; O 5.51 5.08 1.30; H 4.90 4.70 1.96; O 8.12 4.54 1.58; H 7.27 4.92 1.90"}}, {"copies": 16, "per_nm²": 13.2, "mean_of_all_copies_eV": {"rev-vdW-DF2": -0.84, "r²SCAN+rVV10": -1.01, "optB88-vdW": -0.9, "RPBE": -0.35}, "in_rev-vdW-DF2": {"copies_by_their_bonds": {"O to 1 Co and 1 Si": 8, "O to 1 Si": 8}, "bonds_to_the_slab_Å": {"O–Co": "2.00 to 2.19", "O–Si": "1.69 to 1.82"}, "to_the_nearest_other_copy_Å": "2.52 to 2.69", "mean_bader_charge_e": -0.76, "work_function_eV": 4.01, "largest_move_of_a_slab_atom_Å": 0.54, "the_last_copy_is_bonded": "O to 1 Co and 1 Si", "the_last_copy's_wavenumbers_cm-1": "234 379 574 817 966 3308", "structure_Å": "O 4.19 9.02 1.33; H 3.90 8.72 2.21; O 6.87 0.75 1.60; H 6.48 1.59 1.93; O 1.00 1.85 1.53; H 0.35 1.36 2.07; O -1.91 9.78 1.70; H -2.60 9.31 2.20; O 7.05 7.90 1.68; H 6.22 7.42 1.92; O 8.00 5.32 1.58; H 7.83 6.27 1.81; O -0.09 4.56 1.29; H -0.59 4.75 2.11; O 0.89 8.97 1.34; H 1.05 9.42 2.20; O 3.92 0.72 1.31; H 2.97 0.79 1.58; O 2.72 3.73 1.65; H 2.00 3.10 1.92; O -0.87 6.99 1.24; H -0.20 7.72 1.40; O 2.03 6.34 1.61; H 2.06 5.36 1.79; O 4.80 6.53 1.44; H 3.98 6.37 1.97; O 9.78 0.23 1.31; H 9.10 -0.48 1.47; O 6.27 3.49 1.60; H 6.80 4.29 1.89; O 8.94 2.63 1.31; H 7.99 2.87 1.43"}}, {"copies": 17, "per_nm²": 14.0, "mean_of_all_copies_eV": {"rev-vdW-DF2": -0.79, "r²SCAN+rVV10": -0.94, "optB88-vdW": -0.85, "RPBE": -0.31}, "in_rev-vdW-DF2": {"copies_by_their_bonds": {"O to 1 Si": 8, "O to 1 Co and 1 Si": 8, "O to 2 Si": 1}, "bonds_to_the_slab_Å": {"O–Co": "2.05 to 2.20", "O–Si": "1.69 to 1.94"}, "to_the_nearest_other_copy_Å": "2.44 to 2.72", "mean_bader_charge_e": -0.77, "work_function_eV": 3.7, "largest_move_of_a_slab_atom_Å": 1.58, "the_last_copy_is_bonded": "O to 2 Si", "the_last_copy's_wavenumbers_cm-1": "254 417 649 973 1059 2621", "structure_Å": "O 4.78 8.26 1.45; H 4.09 8.87 1.80; O 6.84 -0.56 1.43; H 5.99 -0.30 1.89; O 1.40 1.38 1.85; H 1.51 0.40 1.85; O -1.82 9.44 1.62; H -2.44 8.81 2.06; O 7.34 7.58 1.26; H 6.67 6.87 1.45; O 8.05 4.62 1.70; H 8.80 4.96 2.22; O 0.59 3.68 1.29; H 0.13 3.51 2.15; O 1.12 7.94 1.19; H 1.59 7.79 2.03; O 4.22 0.02 1.60; H 3.52 -0.59 1.93; O 3.34 3.05 1.68; H 2.78 2.30 2.02; O -0.96 6.36 1.33; H -0.30 7.09 1.47; O 2.29 5.73 1.30; H 1.72 4.91 1.41; O 5.45 5.60 1.24; H 5.23 5.31 2.14; O 6.21 11.02 1.56; H 5.57 10.31 1.74; O 5.83 3.07 1.43; H 4.92 2.96 1.87; O 9.93 2.62 2.91; H 10.15 1.95 3.59; O 7.83 1.69 1.44; H 7.14 2.42 1.66"}}, {"copies": 18, "per_nm²": 14.8, "mean_of_all_copies_eV": {"rev-vdW-DF2": -0.69, "r²SCAN+rVV10": -0.85, "optB88-vdW": -0.76, "RPBE": -0.2}, "in_rev-vdW-DF2": {"copies_by_their_bonds": {"O to 1 Si": 8, "O to 1 Co and 1 Si": 8, "O to 2 Si": 1, "O to 1 Co": 1}, "bonds_to_the_slab_Å": {"O–Co": "2.00 to 2.19", "O–Si": "1.64 to 1.85"}, "to_the_nearest_other_copy_Å": "2.37 to 2.71", "mean_bader_charge_e": -0.77, "work_function_eV": 3.91, "largest_move_of_a_slab_atom_Å": 1.52, "the_last_copy_is_bonded": "O to 1 Si", "the_last_copy's_wavenumbers_cm-1": "330 362 589 934 1194 2856", "structure_Å": "O 2.92 3.74 1.46; H 2.23 3.12 1.83; O 7.39 7.51 1.36; H 6.71 6.85 1.61; O 3.88 0.72 1.18; H 2.92 0.92 1.36; O 2.00 6.45 1.50; H 2.01 5.46 1.60; O 9.45 2.51 1.41; H 10.02 2.08 2.09; O 2.65 10.10 2.95; H 2.48 10.75 3.66; O 5.07 8.74 2.01; H 4.37 8.71 2.69; O 1.27 1.83 1.54; H 0.73 1.13 2.03; O 4.69 11.05 1.48; H 5.08 10.09 1.72; O 0.13 4.57 1.15; H -0.30 4.75 2.01; O -1.74 9.58 1.58; H -2.60 9.90 1.99; O 0.76 8.87 1.21; H 1.01 9.17 2.12; O -0.95 6.86 1.23; H -0.35 7.65 1.37; O 7.30 10.63 1.98; H 6.84 9.89 2.43; O 4.73 6.47 1.21; H 4.10 6.22 1.92; O 8.24 4.79 1.61; H 8.62 3.91 1.86; O 6.28 1.61 1.44; H 6.25 2.55 1.85; O 5.90 4.01 1.62; H 6.78 4.47 1.82"}}], "denser_layers": "With 19 copies PET-MAD's relaxations left no such layer: two copies came within bonding distance (20 starts); one of the slab's atoms left its site (11 starts); a copy rose out of contact with the slab (1 start). DFT didn't try that count. So the last row is where the search ended, and a real layer may saturate before or after it.", "unevenness": "In rev-vdW-DF2 these counts lie above patches of a thinner and a denser layer: 6 (0.20 eV a cell), 8 (0.41 eV a cell). Either the copies gather into islands, or the denser layer rebuilds the face, or the cell or the search missed a lower arrangement.", "lower_structures": ["In rev-vdW-DF2, with 18 in the cell, a start in which one of the slab's atoms left its site ended 1.50 eV a cell lower, so that layer is at best metastable."], "whether_the_methods_agree_on_further_copies": {"margin_eV": 0.05, "on_each_member's_sign": {"agree": 5, "disagree": 0}, "on_each_pair's_order": {"agree": 6, "disagree": 0, "too_close_to_tell": 4}}, "doubts": ["Some of these results are doubtful; see the notes after them."], "notes_on_the_results": {"doubts": ["With 12, 14, 17, 18 in the cell, atoms of the slab move by up to 1.6 Å, which the listed structures don't show. So those energies include a lifting of atoms or a rebuilding of the face, which wasn't searched for itself. They can lie several eV a cell above the lowest, so no further copy's energy is listed between such a row and the next."]}, "run_times": ["a search for a fragment's layers with the learned potential PET-MAD (138 atoms): 8,831 s on 16 vCPUs (Intel Xeon).", "anneals by molecular dynamics, and relaxations with a learned potential, and not DFT, 10 runs (92 to 126 atoms): 87 to 146 s each on one shared H100.", "relaxations with a learned potential, and not DFT, 10 runs (92 to 126 atoms): 1 to 5 s each on one shared H100.", "rev-vdW-DF2 relaxation of a slab in our DFT code, 45 runs (90 to 126 atoms): 25 to 347 s each on 16 vCPUs (AMD EPYC, Intel Xeon).", "rev-vdW-DF2 single point on a slab in our DFT code, with a search for lower electronic states, 12 runs (90 to 126 atoms): 59 to 793 s each on 16 vCPUs (AMD EPYC, Intel Xeon).", "r²SCAN+rVV10 single point on a slab in our DFT code, with a search for lower electronic states, 11 runs (90 to 126 atoms): 132 to 288 s each on 16 vCPUs (AMD EPYC, Intel Xeon).", "optB88-vdW single point on a slab in our DFT code, with a search for lower electronic states, 11 runs (90 to 126 atoms): 49 to 182 s each on 16 vCPUs (AMD EPYC, Intel Xeon).", "RPBE single point on a slab in our DFT code, with a search for lower electronic states, 11 runs (90 to 126 atoms): 30 to 91 s each on 16 vCPUs (AMD EPYC, Intel Xeon).", "rev-vdW-DF2 force constants of an adsorbate by finite differences in our DFT code, 10 runs (92 to 126 atoms): 139 to 838 s each on 16 vCPUs (AMD EPYC, Intel Xeon)."]}